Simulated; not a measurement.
{"formula": "C10H10N4O6Zn", "space_group": "P2_1/c", "property": "relaxed structure and formation energy", "method": {"name": "r²SCAN+rVV10", "program": "dft", "known_error": "On molecular and organic crystals with hydrogen in our tests, none with a Hubbard U, it put 14 formation energies 0.1 eV per atom below their measured enthalpies, and made volumes 5% too small, on average. Its competing phases and elements may have used any of our builds. Put on one zero, their energies agreed within 0.13 meV per atom in nine of ten, but about one magnetic run in fifty ended in another state."}, "notes": ["The hull is built from a list of measured and predicted phases of these elements, in the same method. Most of those were relaxed by a learned potential and then loosely by DFT, which in a few left the potential's cell as it was.", "The formation energy leaves out zero-point energy, which matters with so much hydrogen.", "The cohesive energy is relative to free atoms, and not to free molecules.", "An organic compound can lie far above the hull and still keep, since its bonds change only over high barriers.", "The groups are judged by their atoms' distances, and leave out bonds to metals.", "A label such as C1 counts that element's sites, in the structure's order.", "The formation energy is relative to hcp Zn, graphite, O₂ molecules, N₂ molecules and H₂ molecules.", "Our list of phases has no other structure of this formula, so none was compared.", "In a crystal of molecules, the gap in r²SCAN+rVV10 was typically 35 to 45% narrower than by G₀W₀ in our tests."], "values": {"formation_energy_eV_per_atom": -0.433, "energy_above_hull_meV_per_atom": 236, "cohesive_energy_eV_per_atom": 4.9, "band_gap_eV": 2.71, "gap_is_direct": false, "least_direct_gap_eV": 2.73, "density_g_per_cm3": 2.08, "volume_Å3_per_atom": 8.97, "magnetic_order": "none", "covalent_groups_of_non_metals_per_formula_unit": {"C5H3N2O2": 2, "H2O": 2}, "dimensions_of_bonding": 0, "is_polar": false, "nearest_neighbours_Å": {"O–H": 0.98, "C–H": 1.08, "C–O": 1.24, "N–N": 1.32, "C–N": 1.33, "Zn–N": 2.06}, "neighbours": {"Zn": "2 N at 2.06 Å and 4 O (2 at 2.10 and 2 at 2.17 Å) [ZnN₂O₄ octahedron, angles 80 to 100°]", "C1": "1 N at 1.33 Å and 2 C at 1.39 and 1.52 Å", "C2 and C4": "1 H at 1.08 Å and 2 C at 1.38 to 1.39 Å (C–C–C 117 to 118°)", "C3": "2 O at 1.24 and 1.27 Å (126° apart) and 1 C at 1.52 Å", "C5": "1 H at 1.08 Å, 1 N at 1.33 Å and 1 C at 1.39 Å (N–C–C 123°)", "O1": "1 C at 1.27 Å and 1 Zn at 2.10 Å (C–O–Zn 115°)", "O2": "1 C at 1.24 Å", "O3": "2 H at 0.98 Å (107° apart) and 1 Zn at 2.17 Å", "N1": "1 N at 1.32 Å, 1 C at 1.33 Å (N–N–C 123°) and 1 Zn at 2.06 Å", "N2": "1 N at 1.32 Å and 1 C at 1.33 Å (N–N–C 118°)", "H1, H2 and H4": "1 C at 1.08 Å", "H3 and H5": "1 O at 0.98 Å, facing 1 O at 1.76 to 1.87 Å (O–H···O 161 to 174°)"}, "lowest_mixture_of_other_formulas": [{"formula": "NH4CH2O2N", "space_group": "Ibam", "share_of_atoms": 0.532, "formation_energy_eV_per_atom": -0.731, "structure_is_from": "the Materials Project"}, {"formula": "C", "share_of_atoms": 0.226}, {"formula": "ZnCO3", "space_group": "R-3c", "share_of_atoms": 0.161, "formation_energy_eV_per_atom": -1.623, "structure_is_from": "the Materials Project"}, {"formula": "C3H6N6", "space_group": "P2_1/c", "share_of_atoms": 0.081, "formation_energy_eV_per_atom": -0.23}], "energy_above_that_mixture_meV_per_atom": 236}, "structure": {"cell": {"a": 5.167, "b": 11.639, "c": 9.521, "beta": 103.78}, "sites": [["Zn", "2a", 0, 0, 0], ["C", "4e", 0.0032, 0.2332, 0.0974], ["C", "4e", 0.0562, 0.1498, 0.6157], ["C", "4e", 0.1857, 0.6704, 0.3288], ["C", "4e", 0.2259, 0.103, 0.5394], ["C", "4e", 0.3306, 0.1751, 0.4503], ["O", "4e", 0.2141, 0.5632, 0.3548], ["O", "4e", 0.2982, 0.7265, 0.25], ["O", "4e", 0.3294, 0.5391, 0.6829], ["N", "4e", 0.1164, 0.1694, 0.0125], ["N", "4e", 0.279, 0.2129, 0.9383], ["H", "4e", 0.0335, 0.5989, 0.8135], ["H", "4e", 0.2774, 0.0127, 0.5484], ["H", "4e", 0.3544, 0.6217, 0.6984], ["H", "4e", 0.4608, 0.1454, 0.3837], ["H", "4e", 0.4987, 0.508, 0.669]], "relaxed_in": "r²SCAN+rVV10", "before_relaxation": {"source": "a measured one from the Crystallography Open Database", "space_group": "P2_1/c", "cell": {"a": 5.227, "b": 11.709, "c": 9.799, "beta": 101.63}, "sites": [["Zn", "2a", 0, 0, 0], ["C", "4e", 0.0076, 0.2309, 0.0999], ["C", "4e", 0.0591, 0.1534, 0.6199], ["C", "4e", 0.1779, 0.6664, 0.3266], ["C", "4e", 0.2276, 0.1053, 0.5462], ["C", "4e", 0.3324, 0.1748, 0.4565], ["O", "4e", 0.2066, 0.5612, 0.3554], ["O", "4e", 0.2864, 0.7203, 0.2469], ["O", "4e", 0.3263, 0.5423, 0.671], ["N", "4e", 0.1182, 0.1694, 0.0139], ["N", "4e", 0.2817, 0.2146, 0.941], ["H", "4e", 0.015, 0.608, 0.813], ["H", "4e", 0.259, 0.025, 0.557], ["H", "4e", 0.352, 0.605, 0.679], ["H", "4e", 0.455, 0.145, 0.399], ["H", "4e", 0.469, 0.508, 0.663]]}}, "measured": ["Measured at an unlisted temperature: a = 5.227 Å, b = 11.709 Å, c = 9.799 Å and β = 101.63° (Gryz et al., Acta Crystallographica E, 2004; COD 2204362). The relaxed volume is 5.3% smaller. In the measured cell, the relaxed fractional coordinates put every atom but H within 0.12 Å of its measured place, and every H within 0.28 Å. A measured place of H is often rough, above all where it was found with X-rays, which hardly see H and put it too near the atom that it is bonded to."], "notes_on_the_results": {"notes": ["DFT reaches this structure both by itself and after a learned potential has taken the relaxation's first steps. No distortion of lower symmetry was looked for, except any that an order of spins or orbitals brings, so the crystal may be unstable against one.", "Its volume ends 5% smaller than in the measured structure from which it began. The calculation leaves out thermal and zero-point expansion.", "The strongest bonds, judged by their lengths, form separate ZnC₁₀O₆N₄H₁₀ groups, and the shortest contact between those is O–H at 1.76 Å. Between atoms other than H it is O–O at 2.74 Å.", "No moments survive from a start with parallel spins.", "The band gap is indirect, from the zone-boundary point k = (0.5, 0, 0) to Γ. The least direct gap lies at a point near k = (0.5, 0.33, 0). Here k is in the reciprocal axes of the conventional cell."]}, "run_times": {"relaxation_and_ground_state": ["The learned potential PET-MAD, first guess at the structure, which DFT may not use (62 atoms): 24 s on 4 vCPUs (AMD EPYC).", "r²SCAN+rVV10 single point, 2 runs (62 atoms, 20 k-points, spin-polarised): 18 to 26 s each on 16 vCPUs (Intel Xeon).", "r²SCAN+rVV10 relaxation, 4 runs (62 atoms): from 9 s (12 k-points, 6 steps) to 38 s (20 k-points, 12 steps) on 16 vCPUs, summing to 2.0 min.", "r²SCAN+rVV10 single point with band energies, 2 runs (62 atoms, 16 k-points): 42 s (bands at 48 k-points) and 48 s (bands at 71 k-points) on 16 vCPUs (Intel Xeon).", "Together these used 70 vCPU-minutes."]}}